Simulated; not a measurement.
{"material": "amorphous SiO₂/largely crystalline HfO₂ with an oxide layer of 75% Zr and 25% Pm", "family": "dipole layers between amorphous silica and largely crystalline hafnia", "design": {"dopant": "Zr", "codopant": "Pm", "share": 25}, "added_cations_1e14_per_cm2": {"Pm": 1.81, "Zr": 5.44}, "method": "Learned potentials made this structure. NEP89 quenched the two films, and PET-MAD relaxed them, and then, with every mass set to 25 u, melted the middle of the stack at 5000 K, held it at 3200 K for 4.5 ps, cooled it to 1400 K in 9 ps and then to 100 K, and relaxed it. r²SCAN in our DFT code at 500 eV (PAW, Γ point, dipole correction) then relaxed it for up to 12 steps, towards 0.12 eV/Å. Atoms tagged 0 stayed where the potentials put them, and those tagged 2 moved as one body. The undoped stacks' and crystalline oxides' values were calculated beforehand in our DFT code, with the same PAW files. A threshold shift is the vacuum step of a blank, which is the same stack with a layer of HfO₂, less this stack's. The learned potential is poor for open 4f shells, so it melted La in place of Pm, and only the DFT relaxation tells the two apart. There Pm is trivalent, with its 4f electrons held in the core, so their levels are left out of the gap.", "check_against_measurements": "This method missed its check: for six elements, differences between mean shifts were 0.32 V off, where 0.25 was allowed and predicting no change gives 0.44. That supports a large change's direction, and not its size. The other quantities are unchecked. No measured shift was compared for Pm. No measured shift was compared for Zr.", "limits": "There is no silicon channel, gate metal or fixed charge, and the layer was put at the interface by hand. The potentials have no explicit long-range electrostatics. PET-MAD's energies favour large dipoles more than r²SCAN's do, so it probably exaggerates differences between layers. The slab's free faces can set its gap. The melt's height is fixed by an assumed volume for each oxide, which the added thickness mostly repeats.", "note": "This is one small glass. Its step scatters from glass to glass by 0.6 to 1.2 V, depending on the layer, so only the mean of many is a prediction. A state's shares are as our DFT code divides it among the atoms, and another division would give other shares.", "caution": "Some of these results are doubtful; see the notes after them.", "zero_of_the_shifts": "The blank only adds HfO₂ to HfO₂, which should shift nothing, yet its vacuum step lies 0.26 ± 0.05 V from that of the stack with no layer, for an unknown cause. So the zero of these shifts is unsure by about that much, and those from the blank were mostly more negative than the measured ones. This layer's mean shift is negative from the blank and positive from the stack with no layer, so the calculation doesn't show which way it moves a threshold.", "threshold_shift_of_all_cells_V": {"mean": -0.224, "standard_error": 0.069, "cells": 126, "mean_from_the_stack_with_no_layer": 0.037}, "r2SCAN": {"vacuum_step_hafnia_less_silica_eV": 0.641, "slab_gap_eV": 3.637, "highest_filled_state_shares": {"Si": 0.0, "O": 0.95, "Hf": 0.04, "Zr": 0.0, "Pm": 0.0}, "lowest_empty_state_shares": {"Si": 0.0, "O": 0.39, "Hf": 0.61, "Zr": 0.0, "Pm": 0.0}, "threshold_shift_V": -1.038, "largest_force_left_eV_per_angstrom": 0.105, "dopants": {"Pm": {"effective_coordination_number": 4.56, "oxygen_bond_angstrom": 2.328, "share_of_its_oxygens_on_Si": 0.44, "share_of_its_oxygens_on_Hf": 0.33}, "Zr": {"effective_coordination_number": 6.01, "oxygen_bond_angstrom": 2.125, "share_of_its_oxygens_on_Si": 0.38, "share_of_its_oxygens_on_Hf": 0.66}}, "Si_O_Si_bridges": 41, "oxygens_on_one_Si": 14, "O_O_bonds": 0}, "structure_from_the_learned_potentials": {"cell_angstrom": [10.5, 10.5, 30.0], "elements": "Si O O Si Si Si Si O O Si Si O Si O O O O O O Si O O Si O O O O Si O Si O Si O O O O O O Si O O O Si O Si O Si Si O Si O Si Si O O Si O O O O O O O Si O Si O O O O O O O O O O Hf O O O O O O Hf Hf O Hf Hf Hf Hf O Hf O O Hf Hf Hf O O O O O O Hf Hf O O O O O O O Hf O O Hf O O O O O Hf O Hf O O O O O O O Hf O Hf O Hf Hf O O O Hf O Hf Hf O O Zr Zr O O O O O O Zr O O O Pm Zr Zr Zr O O O O Pm", "tags": "11100111110010101000110110011010100010101011100001110010100110110111010111121121121111111211121121112122112111212211122121112212122112112111221111111111111111111111111", "positions_angstrom": [[5.019, 9.926, 17.322], [4.529, 4.362, 10.546], [1.891, 1.363, 15.356], [3.596, 3.694, 6.492], [5.059, 10.08, 8.312], [10.07, 5.362, 16.66], [10.227, 3.608, 12.763], [0.754, 8.297, 10.764], [3.241, 2.656, 18.501], [1.854, 7.328, 11.507], [6.963, 6.134, 8.079], [6.933, 4.547, 8.37], [10.044, 9.359, 10.876], [4.485, 0.013, 5.101], [6.185, 4.57, 12.653], [4.47, 0.942, 7.615], [3.37, 6.432, 15.313], [0.477, 1.61, 7.759], [4.698, 9.013, 7.164], [1.615, 8.083, 6.95], [3.439, 4.816, 12.852], [10.215, 5.774, 9.23], [4.222, 6.594, 6.445], [9.856, 2.066, 12.495], [7.81, 3.706, 10.684], [10.227, 4.294, 7.101], [6.672, 10.283, 8.478], [4.526, 9.059, 11.162], [4.53, 10.498, 11.926], [5.058, 1.201, 6.098], [10.094, 10.037, 12.349], [3.952, 9.093, 5.7], [10.06, 10.413, 9.622], [4.401, 7.62, 5.164], [2.312, 8.982, 5.741], [0.42, 6.954, 6.878], [1.361, 6.968, 13.001], [8.428, 6.353, 7.376], [4.353, 3.13, 9.484], [5.656, 6.439, 7.187], [0.274, 4.294, 11.4], [4.059, 3.789, 8.039], [3.685, 1.396, 11.696], [3.447, 1.944, 10.157], [7.188, 3.235, 9.249], [4.502, 2.638, 5.648], [7.608, 0.792, 7.579], [0.862, 3.185, 7.576], [8.03, 2.126, 8.451], [7.297, 7.661, 10.78], [3.306, 8.093, 11.546], [0.868, 4.943, 10.05], [9.959, 5.845, 7.617], [2.048, 3.235, 6.476], [8.518, 8.715, 10.832], [10.395, 0.1, 8.012], [6.872, 7.163, 9.316], [1.39, 3.783, 9.002], [3.802, 5.15, 5.843], [4.37, 9.507, 9.621], [2.256, 1.25, 12.366], [8.996, 0.065, 7.15], [4.686, 2.48, 12.389], [4.656, 4.099, 12.155], [0.916, 9.347, 7.751], [7.646, 4.766, 11.906], [5.822, 2.436, 9.505], [5.99, 8.386, 11.452], [6.688, 1.162, 6.263], [1.975, 6.028, 10.52], [2.917, 7.122, 7.359], [9.119, 9.947, 17.089], [5.037, 7.058, 18.941], [1.328, 3.734, 20.316], [8.791, 10.388, 20.571], [6.703, 0.308, 24.899], [1.361, 7.849, 18.896], [0.048, 9.177, 19.543], [8.633, 6.084, 23.259], [6.415, 6.964, 16.169], [2.35, 3.741, 16.484], [9.897, 4.044, 22.517], [9.238, 2.099, 17.376], [7.031, 9.836, 19.938], [2.182, 4.431, 18.589], [6.521, 2.649, 16.982], [2.877, 0.858, 19.439], [7.798, 2.913, 18.778], [0.128, 2.45, 21.511], [5.231, 5.885, 23.768], [9.057, 7.689, 21.153], [5.523, 2.291, 21.955], [2.621, 9.49, 18.6], [3.544, 9.476, 23.727], [4.261, 8.219, 20.434], [10.35, 6.009, 21.925], [7.57, 7.663, 22.552], [3.673, 10.123, 20.999], [6.253, 3.18, 20.114], [6.436, 9.964, 16.606], [6.615, 4.886, 24.742], [7.677, 8.344, 18.691], [0.335, 7.585, 23.022], [5.463, 9.927, 23.708], [5.671, 5.178, 19.613], [6.207, 8.527, 21.206], [7.377, 2.751, 22.809], [7.081, 6.058, 20.829], [3.732, 4.816, 20.049], [4.341, 6.969, 21.989], [1.955, 2.548, 22.643], [0.013, 6.259, 19.827], [2.707, 0.619, 22.471], [6.029, 7.955, 23.879], [8.764, 4.406, 13.034], [8.527, 6.664, 19.343], [7.882, 9.948, 14.674], [6.349, 0.34, 22.091], [4.589, 4.171, 22.745], [5.175, 9.875, 18.943], [3.477, 6.616, 24.27], [2.845, 4.109, 21.722], [9.287, 7.718, 14.864], [9.753, 0.425, 18.784], [8.512, 9.342, 23.17], [9.856, 0.876, 22.614], [4.931, 4.776, 17.59], [8.868, 2.472, 24.848], [7.517, 0.877, 18.654], [1.804, 5.71, 22.236], [4.424, 1.362, 23.295], [2.615, 4.759, 14.677], [9.135, 4.312, 15.867], [8.145, 1.0, 23.729], [2.268, 7.842, 20.734], [10.149, 9.416, 21.848], [8.27, 4.127, 23.943], [9.385, 2.386, 19.913], [1.262, 0.88, 20.609], [3.776, 2.104, 20.925], [2.427, 7.743, 23.026], [1.422, 9.674, 22.774], [4.5, 6.749, 16.905], [2.182, 10.102, 16.5], [1.126, 8.403, 16.798], [7.286, 2.133, 14.504], [4.399, 2.879, 16.822], [8.007, 8.376, 16.262], [9.317, 6.655, 17.336], [7.753, 6.325, 11.57], [7.576, 4.952, 18.575], [4.074, 8.795, 16.617], [0.812, 3.618, 13.996], [9.834, 1.34, 15.028], [0.43, 2.556, 16.25], [1.114, 0.962, 17.776], [0.773, 5.796, 15.625], [0.261, 4.35, 17.756], [7.872, 0.693, 12.888], [0.8, 0.789, 13.622], [0.712, 7.69, 14.821], [7.886, 1.007, 16.139], [1.544, 9.546, 14.528], [4.48, 3.766, 15.054], [4.072, 0.736, 16.996], [2.551, 6.338, 18.067], [6.936, 4.39, 15.212]]}, "structure_after_r2SCAN": {"cell_angstrom": [10.5, 10.5, 30.0], "elements": "Si O O Si Si Si Si O O Si Si O Si O O O O O O Si O O Si O O O O Si O Si O Si O O O O O O Si O O O Si O Si O Si Si O Si O Si Si O O Si O O O O O O O Si O Si O O O O O O O O O O Hf O O O O O O Hf Hf O Hf Hf Hf Hf O Hf O O Hf Hf Hf O O O O O O Hf Hf O O O O O O O Hf O O Hf O O O O O Hf O Hf O O O O O O O Hf O Hf O Hf Hf O O O Hf O Hf Hf O O Zr Zr O O O O O O Zr O O O Pm Zr Zr Zr O O O O Pm", "tags": "11100111110010101000110110011010100010101011100001110010100110110111010111121121121111111211121121112122112111212211122121112212122112112111221111111111111111111111111", "positions_angstrom": [[4.733, 10.016, 17.19], [4.486, 4.372, 10.525], [1.671, 1.432, 15.274], [3.596, 3.694, 6.492], [5.059, 10.08, 8.312], [9.773, 5.434, 16.547], [10.078, 3.629, 12.686], [0.721, 8.336, 10.772], [2.942, 2.734, 18.367], [1.805, 7.34, 11.506], [6.963, 6.134, 8.079], [6.933, 4.547, 8.37], [9.986, 9.37, 10.863], [4.485, 0.013, 5.101], [6.058, 4.62, 12.646], [4.47, 0.942, 7.615], [3.053, 6.555, 15.227], [0.477, 1.61, 7.759], [4.698, 9.013, 7.164], [1.615, 8.083, 6.95], [3.289, 4.902, 12.764], [10.197, 5.779, 9.22], [4.222, 6.594, 6.445], [9.72, 2.097, 12.375], [7.724, 3.74, 10.687], [10.227, 4.294, 7.101], [6.672, 10.283, 8.478], [4.47, 9.088, 11.162], [4.454, 10.534, 11.91], [5.058, 1.201, 6.098], [9.951, 10.055, 12.323], [3.952, 9.093, 5.7], [10.048, 10.422, 9.609], [4.401, 7.62, 5.164], [2.312, 8.982, 5.741], [0.42, 6.954, 6.878], [1.262, 6.947, 12.97], [8.428, 6.353, 7.376], [4.332, 3.128, 9.484], [5.656, 6.439, 7.187], [0.208, 4.318, 11.363], [4.059, 3.789, 8.039], [3.591, 1.419, 11.68], [3.416, 1.944, 10.124], [7.168, 3.235, 9.244], [4.502, 2.638, 5.648], [7.608, 0.792, 7.579], [0.862, 3.185, 7.576], [8.03, 2.126, 8.451], [7.238, 7.687, 10.764], [3.262, 8.107, 11.552], [0.851, 4.955, 10.039], [9.959, 5.845, 7.617], [2.048, 3.235, 6.476], [8.483, 8.7, 10.74], [10.395, 0.1, 8.012], [6.82, 7.155, 9.309], [1.39, 3.783, 9.002], [3.802, 5.15, 5.843], [4.345, 9.52, 9.61], [2.143, 1.257, 12.291], [8.996, 0.065, 7.15], [4.534, 2.535, 12.397], [4.524, 4.148, 12.145], [0.916, 9.347, 7.751], [7.523, 4.803, 11.899], [5.803, 2.431, 9.495], [5.95, 8.442, 11.428], [6.688, 1.162, 6.263], [1.944, 6.057, 10.493], [2.917, 7.122, 7.359], [8.825, 10.023, 16.984], [4.731, 7.153, 18.816], [0.998, 3.854, 20.171], [8.459, 10.508, 20.422], [6.347, 0.44, 24.762], [1.021, 7.927, 18.793], [-0.254, 9.295, 19.428], [8.277, 6.216, 23.121], [6.141, 6.989, 16.035], [2.087, 3.828, 16.347], [9.541, 4.176, 22.38], [8.94, 2.186, 17.231], [6.7, 9.968, 19.796], [1.913, 4.534, 18.464], [6.227, 2.753, 16.816], [2.531, 0.967, 19.328], [7.473, 3.023, 18.634], [-0.224, 2.584, 21.382], [4.874, 6.016, 23.631], [8.705, 7.815, 21.015], [5.16, 2.43, 21.827], [2.313, 9.585, 18.484], [3.187, 9.608, 23.589], [3.939, 8.34, 20.295], [9.988, 6.141, 21.805], [7.213, 7.794, 22.415], [3.321, 10.232, 20.87], [5.919, 3.266, 19.965], [6.154, 10.008, 16.482], [6.259, 5.018, 24.605], [7.352, 8.448, 18.559], [-0.021, 7.717, 22.885], [5.107, 10.059, 23.571], [5.341, 5.274, 19.517], [5.87, 8.656, 21.058], [7.021, 2.883, 22.672], [6.75, 6.169, 20.72], [3.403, 4.918, 19.939], [4.029, 7.071, 21.835], [1.599, 2.679, 22.506], [-0.316, 6.388, 19.7], [2.351, 0.751, 22.334], [5.672, 8.087, 23.741], [8.653, 4.442, 12.995], [8.184, 6.778, 19.216], [7.631, 9.971, 14.6], [5.992, 0.472, 21.954], [4.233, 4.303, 22.608], [4.855, 9.998, 18.812], [3.12, 6.748, 24.133], [2.479, 4.245, 21.606], [9.054, 7.783, 14.752], [9.454, 0.531, 18.661], [8.155, 9.474, 23.032], [9.499, 1.008, 22.476], [4.58, 4.852, 17.523], [8.511, 2.603, 24.711], [7.205, 0.978, 18.473], [1.447, 5.842, 22.099], [4.067, 1.494, 23.158], [2.377, 4.874, 14.569], [8.812, 4.409, 15.768], [7.789, 1.132, 23.592], [1.949, 7.948, 20.604], [9.795, 9.544, 21.728], [7.913, 4.259, 23.806], [9.036, 2.502, 19.771], [0.903, 1.017, 20.468], [3.41, 2.205, 20.802], [2.07, 7.875, 22.889], [1.065, 9.806, 22.637], [4.238, 6.82, 16.793], [1.919, 10.16, 16.411], [0.814, 8.489, 16.692], [7.099, 2.189, 14.376], [4.096, 2.962, 16.705], [7.73, 8.424, 16.137], [9.035, 6.732, 17.235], [7.654, 6.361, 11.58], [7.239, 5.056, 18.463], [3.792, 8.864, 16.523], [0.625, 3.622, 13.938], [9.609, 1.353, 14.897], [0.161, 2.616, 16.147], [0.81, 1.059, 17.647], [0.474, 5.853, 15.504], [-0.017, 4.409, 17.617], [7.848, 0.737, 12.885], [0.672, 0.85, 13.561], [0.477, 7.753, 14.745], [7.6, 1.046, 16.05], [1.358, 9.599, 14.436], [4.251, 3.917, 14.966], [3.814, 0.823, 16.826], [2.238, 6.444, 17.955], [6.674, 4.346, 15.104]]}, "notes_on_the_results": {"known_limit": "Where our DFT code holds a lanthanide's 4f shell in the core, it uses pslibrary's PAW files with an added f projector. That projector was set by agreement with VASP, so a repeat in VASP isn't wholly independent. "}, "run_times": ["melt and quench of 2 cells with the learned potential PET-MAD, 64 runs (167 atoms): 2,367 to 5,759 s each on 4 vCPUs (AMD EPYC, Intel Xeon).", "r²SCAN relaxation in our DFT code, 127 runs (167 atoms): 127 to 958 s each on 16 vCPUs (AMD EPYC, Intel Xeon).", "HSE06 single point in our DFT code, 4 runs (167 atoms): 510 to 1,216 s each on 16 vCPUs (AMD EPYC, Intel Xeon)."]}